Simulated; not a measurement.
{"formula": "Rb4Ag2SbP", "space_group": "Amm2", "property": "band gap under pressure", "method": {"name": "r²SCAN+rVV10, from cells of slightly less and more volume with the shape and atoms relaxed, at 0 K", "program": "dft", "known_error": "In our tests of r²SCAN on nine mostly stiff crystals without moments, the gap's dE/d ln V was on average 1.0 eV from the measured one and its dE/dP 7 meV per GPa, though a soft crystal's error per GPa can be many times that."}, "notes": ["The slopes leave out spin–orbit coupling, which can change them.", "The remaining notes are on the crystal's structure and ground state.", "The gap in r²SCAN+rVV10 is typically 20 to 30% too narrow, by our tests."], "caution": "Some of these results are doubtful; see the notes after them.", "structure": {"cell": {"a": 6.299, "b": 10.586, "c": 8.095}, "sites": [["Rb", "4d", 0, 0.1638, 0], ["Rb", "4e", 0.5, 0.1758, 0.289], ["Ag", "4c", 0.2671, 0, 0.6694], ["Sb", "2a", 0, 0, 0.4103], ["P", "2b", 0.5, 0, 0.9102]], "relaxed_in": "r²SCAN+rVV10", "starting_structure": "a calculated one from the Open Quantum Materials Database"}, "values": {"gap_slope_with_pressure_meV_per_GPa": -34.3, "gap_slope_with_log_volume_eV": 0.7, "least_direct_gap_slope_with_log_volume_eV": 0.7, "hydrostatic_bulk_modulus_GPa": 20.4}, "ground_state": {"method": "r²SCAN+rVV10", "program": "dft", "energy_above_hull_meV_per_atom": 8, "band_gap_eV": 1.46, "band_gap_with_spin_orbit_eV": 1.44, "magnetic_order": "none"}, "notes_on_the_results": {"notes": ["With 2% less and more volume (steps of 0.02 in ln V), and the shape and atoms relaxed, the pressure changes by +0.43 and −0.39 GPa, which is a bulk modulus of 20.4 GPa. Each 1% of volume changes a by 0.52%, b by 0.35% and c by 0.13%.", "The r²SCAN+rVV10 gap changes by −17 meV when squeezed and by +11 meV when stretched, so dE/d ln V is 0.70 eV and dE/dP is −34.3 meV per GPa.", "The gap stays direct, so the least direct gap has nearly the same slope.", "A slope of under 1 eV in the volume is within the method's error, so even its sign is unsure."]}, "run_times": {"this_property": ["r²SCAN+rVV10 relaxation in a fixed cell, 6 runs (8 atoms, 144 k-points): from 12 s (1 step) to 23 s (4 steps) on 16 vCPUs (Intel Xeon), summing to 1.7 min.", "r²SCAN+rVV10 single point with band energies, 3 runs (8 atoms, 36 k-points, bands at 39 k-points): 18 to 32 s each on 4 vCPUs (Intel Xeon), summing to 81 s.", "Together these used 33 vCPU-minutes."]}}